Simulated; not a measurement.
{"formula": "Ca2YPt", "space_group": "P4mm", "property": "electric field gradients and quadrupole couplings", "method": {"name": "r²SCAN", "program": "dft", "known_error": "These runs use's own PAW data, which differ from the ground state's."}, "notes": ["The gradients are for atoms at rest. Vzz is the tensor's principal value of largest size. A coupling is the size of eQVzz/h, for the isotope's tabulated quadrupole moment Q (Stone, IAEA, INDC(NDS)-0833, 2021). A site's number counts its element's sites in the structure's order.", "Spin–orbit coupling is left out, which can move the gradients at and beside Pt. In our tests it moved some heavy elements' by next to nothing, and Bi's in Bi₂Se₃ by over half.", "We haven't compared a gradient at Pt with measurement, so the known error doesn't cover it."], "caution": "Some of these results are doubtful; see the notes after them.", "values": {"sites": {"Ca1": {"Vzz_1e21_V_per_m2": 0.08, "asymmetry": 0.0, "isotope": "43Ca", "quadrupole_coupling_size_MHz": 0.08, "highest_NQR_line_MHz": 0.017}, "Ca2": {"Vzz_1e21_V_per_m2": -0.81, "asymmetry": 0.0, "isotope": "43Ca", "quadrupole_coupling_size_MHz": 0.796, "highest_NQR_line_MHz": 0.171}, "Y": {"Vzz_1e21_V_per_m2": 3.21, "asymmetry": 0.0}, "Pt": {"Vzz_1e21_V_per_m2": -1.8, "asymmetry": 0.0, "Vzz_axis": "along c"}}}, "structure": {"cell": {"a": 3.583, "c": 9.491}, "sites": [["Ca", "1a", 0, 0, 0], ["Ca", "1b", 0.5, 0.5, 0.3381], ["Y", "1a", 0, 0, 0.6554], ["Pt", "1b", 0.5, 0.5, 0.8054]], "relaxed_in": "r²SCAN", "starting_structure": "a calculated one from the Alexandria database"}, "ground_state": {"method": "r²SCAN", "program": "dft", "energy_above_hull_meV_per_atom": 97, "magnetic_order": null}, "notes_on_the_results": {"notes": ["By Löwdin's projections in the DFT code, Pt's d orbitals hold 9.09 electrons, and dxy + dx²−y² − (dxz + dyz)/2 − dz² is 0.00, with z along the axis of Vzz. These counts move charge from anions to cations, so they compare only between sites with like neighbours, and to about 0.03 electron. A positive imbalance makes Vzz more positive, but uneven p orbitals, which aren't counted, often outweigh it.", "The gradient at Pt is what is left of large parts that cancel.", "At Ca1, Ca2 and Y, a coarser mesh of k-points may change the gradient by up to a quarter, or by 0.04 × 10²¹ V/m² where it is small."]}, "run_times": {"this_property": ["r²SCAN single point with electric field gradients (4 atoms, 8,192 k-points): 2.0 min on 4 vCPUs (Intel Xeon).", "r²SCAN single point with electric field gradients on a coarser k-mesh as a check (4 atoms, 3,072 k-points): 69 s on 4 vCPUs (Intel Xeon).", "r²SCAN single point (4 atoms, 1,690 k-points): 29 s on 4 vCPUs (Intel Xeon).", "Together these used 15 vCPU-minutes."]}}